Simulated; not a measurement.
{"formula": "CoS2", "space_group": "Pbca", "property": "the elastic constants, and the bulk, shear and Young's moduli, in a hybrid", "method": {"name": "small strains in a hybrid, starting from the crystal as relaxed in B3LYP", "program": "dft", "run_in": "B3LYP", "as_run": ["The DFT code strained the relaxed crystal in B3LYP. Its stresses aren't corrected for its coarse k-mesh, since r²SCAN may not hold this insulator's state."], "by_quantity": ["bulk modulus: B3LYP, Hill's mean"], "in_general": "The crystal is strained slightly along each independent direction, in the hybrid that relaxed it and its own magnetic order. Each cell's atoms are relaxed on a coarse k-mesh, and r²SCAN's change of stress on a fine one corrects for that, except in a magnetic or correlated insulator, or where a strain nearly closes r²SCAN's gap. The moduli are Hill's means at 0 K. The DFT code relaxes the crystal and each strained cell's atoms, and gives the stresses. Our own scripts combine them and fit the constants."}, "caution": "Some of these results are doubtful; see the notes after them.", "structure": {"cell": {"a": 5.488, "b": 5.513, "c": 6.406}, "sites": [["Co", "4a", 0, 0, 0], ["S", "8c", 0.1122, 0.1142, 0.4105]], "relaxed_in": "B3LYP", "starting_structure": "a measured one from the Crystallography Open Database"}, "values": {"bulk_modulus_in_GPa": 61, "shear_modulus_in_GPa": 60, "Young's_modulus_in_GPa": 135}, "notes_on_the_results": {"notes": ["The DFT code strained the relaxed crystal in B3LYP. Its stresses aren't corrected for its coarse k-mesh, since r²SCAN may not hold this insulator's state.", "Elastic constants in GPa (atoms relaxed under strains of about 1%, x along a and y in the plane of a and b): C₁₁ = 241, C₁₂ = 29.6, C₁₃ = 28.4, C₂₂ = 259, C₂₃ = 17.2, C₃₃ = 49.2, C₄₄ = 45.3, C₅₅ = 49.3, C₆₆ = 91.1.", "A polycrystal, by Hill's mean: bulk modulus 61.0 GPa, shear modulus 59.5 GPa, Young's modulus 135 GPa, Poisson's ratio 0.13. The crystal is so anisotropic that the mean is only a rough guide, since Reuss's and Voigt's bounds put the bulk modulus between 44.2 and 77.8 GPa and the shear modulus between 50.2 and 68.8 GPa."]}, "run_times": {"this_calculation": ["B3LYP relaxation in a fixed cell for the elastic constants, 7 runs (12 atoms, 64 k-points, spin-polarised): from 70 s (1 step) to 6.2 min (4 steps) on 16 vCPUs, summing to 22 min."]}}